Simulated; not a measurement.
{"material": "amorphous Si₇₄Al₁₅Ti₁₁ oxide", "family": "silicate glasses and oxynitrides", "design": {"base": "Si", "second": "Al", "second_percent": 15, "third": "Ti", "third_percent": 11, "fourth": null, "fourth_percent": 0, "nitrogen": 0}, "nominal_atomic_percent": {"Al": 5.13, "O": 65.81, "Si": 25.3, "Ti": 3.76}, "method": "One cell of this glass, which learned potentials quenched from the melt and DFT then relaxed. One cell's values scatter about the glass's. Springs kept the hot anions from pairing. So fast a quench leaves more disorder than a real glass has, and the composition may really crystallise or unmix. VASP then calculated the cells in r²SCAN+rVV10 at one k-point, without spin. A cell counts as relaxed if no force is over 0.15 eV/Å. A learned potential proposes how the ions follow a strain or a field, and directions in which it slides are pinned. That can leave one cell's modulus a fifth too high. The moduli are Voigt's averages, an upper bound. Neighbours are counted within 1.32 times the cation's usual distance to its three nearest anions, and their means are over the cations. The mean bond length averages each kind of bond's median. The formation energy is from the elements' crystals and molecules, whose runs had their own cutoff and k-meshes, with no correction. The electrons' responses are plain r²SCAN's. The spectrum is of independent electrons on a finer mesh, with the empty bands raised by HSE06's shift. Tauc's line is fitted where α is 30,000 to 100,000 per cm, and no gap is given where it ends well below the cells' lowest transitions. The index is at 633 nm, from ε∞ in a finite field, with that spectrum's dispersion.", "check_against_measurements": {"summary": "Against measurements on dense films and bulk glasses of oxides and oxynitrides, this method's mean error, and its root-mean-square error in a change, were: density 1% low and 5% (45 cases); Young's modulus 18% low and 21% (29 cases); index 1% high and 3% (34 cases); dielectric constant κ 3% low and 37% (76 cases); Tauc gap 13% low and 23% (31 cases, and 1 with no value). Over amorphous materials of all sorts, they were 1% high and 2% for 50 bond lengths, and 1% high and 13% for 53 coordination numbers. No formation energy or thermal conductivity was compared.", "properties": {"density": {"bar": "met", "least_change_taken_as_resolved": "12%"}, "Young's modulus": {"bar": "missed, with an error in a change of 21% (23% among films), against a bar of 11% and 64% for predicting no change", "least_change_taken_as_resolved": "26%"}, "refractive index": {"bar": "missed, with an error in a change of 4.1% among films, against a bar of 3.5% and 19% for predicting no change", "least_change_taken_as_resolved": "7%"}, "dielectric constant κ": {"bar": "missed, with an error in a change of 37% (45% among films), against a bar of 15% and 90% for predicting no change", "least_change_taken_as_resolved": "45%"}, "Tauc gap": {"bar": "missed, with an error in a change of 23%, against a bar of 9% and 39% for predicting no change", "least_change_taken_as_resolved": "26%"}, "mean bond length": {"bar": "missed, with an error in a change of 2.7% among films, against a bar of 2% and 22% for predicting no change", "least_change_taken_as_resolved": "4%"}, "mean coordination number": {"bar": "missed, with an error in a change of 13% (15% among films), against a bar of 10% and 69% for predicting no change", "least_change_taken_as_resolved": "17%"}}}, "atoms_in_the_cell": {"Al": 4, "O": 66, "Si": 26, "Ti": 4}, "density_g_per_cm3": 2.348, "youngs_modulus_gpa": 59.17, "mean_coordination": 4.0, "mean_bond_length_angstrom": 1.658, "formation_energy_ev_per_atom": -3.017, "bulk_modulus_gpa": 38.146, "shear_modulus_gpa": 23.83, "failures": [], "structure_from_the_learned_potential": {"cubic_cell_side_angstrom": 11.403, "positions_angstrom": {"Al": [[6.222, 1.389, 1.174], [7.962, 7.08, 0.518], [9.055, 1.181, 7.897], [9.338, 2.918, 5.881]], "O": [[9.008, 3.866, 2.716], [2.876, 7.496, 5.553], [10.122, 2.936, 10.182], [0.682, 2.823, 8.399], [11.33, 11.288, 4.286], [3.701, 1.02, 4.263], [7.195, 1.975, 2.508], [6.631, 5.757, 0.824], [2.444, 5.066, 6.782], [7.215, 9.391, 3.685], [7.568, 8.271, 6.03], [4.662, 0.997, 1.799], [9.98, 5.271, 8.793], [5.67, 9.235, 10.478], [6.87, 10.868, 5.718], [0.311, 0.734, 0.045], [2.151, 9.844, 4.322], [2.023, 8.086, 10.747], [6.772, 11.326, 0.382], [10.882, 7.461, 10.016], [9.306, 7.642, 7.944], [9.74, 1.141, 6.15], [0.563, 6.346, 5.459], [3.522, 3.171, 2.848], [1.356, 3.113, 11.201], [3.289, 3.054, 8.232], [6.271, 7.134, 2.96], [0.826, 10.371, 1.968], [4.6, 8.823, 4.08], [7.948, 2.973, 4.901], [2.078, 1.174, 2.095], [4.356, 5.541, 2.192], [4.929, 5.159, 7.213], [10.594, 4.008, 5.464], [9.305, 10.06, 5.333], [10.372, 0.536, 8.861], [8.354, 6.69, 10.283], [4.147, 3.168, 5.788], [3.605, 9.542, 8.893], [10.86, 4.51, 1.049], [2.312, 1.461, 6.452], [5.573, 5.323, 9.616], [1.173, 5.634, 10.783], [5.437, 9.386, 1.686], [11.323, 8.662, 3.627], [5.974, 2.886, 0.156], [7.88, 3.918, 9.803], [5.943, 10.12, 8.001], [2.556, 10.852, 0.038], [0.045, 10.715, 6.827], [9.279, 6.293, 5.664], [0.629, 9.792, 9.232], [6.542, 4.484, 3.216], [9.15, 2.975, 7.713], [1.838, 4.948, 1.812], [1.617, 0.645, 8.798], [7.399, 0.836, 7.874], [10.745, 5.722, 3.424], [7.686, 8.757, 0.657], [0.257, 7.383, 1.122], [7.279, 6.077, 7.481], [2.357, 7.65, 3.015], [4.898, 0.811, 6.698], [9.043, 6.369, 1.653], [2.613, 5.226, 4.215], [5.321, 7.606, 8.369]], "Si": [[9.606, 6.792, 9.302], [0.98, 4.497, 0.502], [2.008, 2.061, 7.931], [6.443, 9.762, 0.425], [9.318, 3.851, 9.116], [3.809, 1.571, 5.759], [0.736, 10.091, 3.543], [5.954, 5.689, 2.347], [10.594, 5.549, 5.104], [3.534, 1.558, 2.723], [2.166, 6.034, 5.538], [10.449, 11.147, 5.621], [3.119, 4.695, 2.779], [3.048, 8.486, 4.259], [5.805, 6.081, 8.205], [0.274, 11.082, 8.382], [9.825, 5.091, 2.131], [5.877, 8.71, 3.069], [6.252, 0.008, 7.104], [3.742, 4.109, 7.047], [5.167, 9.107, 8.963], [1.456, 0.135, 1.023], [0.733, 7.17, 10.97], [7.741, 9.642, 5.18], [7.621, 3.247, 3.343], [8.348, 7.073, 6.764]], "Ti": [[0.611, 7.218, 2.831], [2.269, 9.722, 10.058], [0.272, 2.067, 10.153], [6.507, 4.374, 10.835]]}}, "structure_relaxed_by_dft": {"cubic_cell_side_angstrom": 11.384, "positions_angstrom": {"Al": [[6.174, 1.4, 1.135], [7.941, 7.078, 0.502], [9.051, 1.186, 7.877], [9.331, 2.897, 5.852]], "O": [[8.963, 3.909, 2.67], [2.876, 7.49, 5.604], [10.074, 2.913, 10.171], [0.684, 2.827, 8.424], [11.309, 11.258, 4.268], [3.677, 1.008, 4.26], [7.17, 2.015, 2.435], [6.643, 5.734, 0.826], [2.437, 5.042, 6.804], [7.215, 9.371, 3.676], [7.559, 8.23, 6.016], [4.636, 1.013, 1.795], [10.0, 5.252, 8.779], [5.499, 9.22, 10.484], [6.844, 10.821, 5.724], [0.298, 0.698, 0.035], [2.147, 9.83, 4.351], [2.103, 8.059, 10.691], [6.692, 11.309, 0.344], [10.934, 7.429, 9.977], [9.326, 7.621, 7.919], [9.74, 1.133, 6.139], [0.57, 6.32, 5.458], [3.479, 3.163, 2.857], [1.335, 3.087, 11.233], [3.302, 3.033, 8.248], [6.231, 7.13, 2.948], [0.859, 10.312, 1.962], [4.61, 8.815, 4.132], [7.947, 2.955, 4.86], [2.05, 1.159, 2.091], [4.333, 5.515, 2.153], [4.933, 5.145, 7.211], [10.599, 3.969, 5.422], [9.292, 10.029, 5.346], [10.36, 0.533, 8.835], [8.388, 6.692, 10.264], [4.148, 3.151, 5.794], [3.566, 9.547, 8.754], [10.82, 4.563, 1.006], [2.289, 1.476, 6.45], [5.547, 5.365, 9.624], [1.248, 5.607, 10.763], [5.384, 9.397, 1.717], [11.322, 8.618, 3.625], [5.916, 2.88, 0.103], [7.85, 3.944, 9.743], [5.979, 10.136, 8.057], [2.567, 10.835, 0.018], [0.061, 10.68, 6.819], [9.265, 6.243, 5.655], [0.628, 9.771, 9.253], [6.504, 4.49, 3.229], [9.151, 2.978, 7.681], [1.792, 4.953, 1.858], [1.618, 0.639, 8.791], [7.387, 0.881, 7.834], [10.732, 5.715, 3.412], [7.582, 8.737, 0.602], [0.326, 7.376, 1.098], [7.283, 6.059, 7.492], [2.379, 7.628, 3.054], [4.868, 0.783, 6.696], [9.04, 6.433, 1.657], [2.65, 5.226, 4.245], [5.329, 7.617, 8.328]], "Si": [[9.639, 6.778, 9.28], [0.978, 4.497, 0.515], [2.006, 2.06, 7.939], [6.341, 9.749, 0.412], [9.305, 3.843, 9.089], [3.79, 1.557, 5.756], [0.743, 10.056, 3.54], [5.927, 5.683, 2.333], [10.59, 5.518, 5.086], [3.499, 1.553, 2.724], [2.172, 6.024, 5.565], [10.444, 11.115, 5.613], [3.101, 4.693, 2.793], [3.053, 8.476, 4.303], [5.801, 6.085, 8.193], [0.28, 11.05, 8.378], [9.8, 5.131, 2.112], [5.856, 8.708, 3.084], [6.242, 0.014, 7.104], [3.745, 4.092, 7.057], [5.121, 9.108, 8.927], [1.455, 0.11, 1.01], [0.808, 7.149, 10.929], [7.732, 9.608, 5.18], [7.598, 3.26, 3.314], [8.35, 7.043, 6.755]], "Ti": [[0.642, 7.19, 2.815], [2.297, 9.706, 10.01], [0.258, 2.059, 10.165], [6.484, 4.371, 10.801]]}}, "run_times": ["melt and quench on the learned potential PET-MAD-S 1.6 (with VASP's single points, to correct its pressure), 6 runs (97 to 102 atoms): 5,922 to 8,909 s each on 4 vCPUs (AMD EPYC).", "r²SCAN+rVV10 relaxation in VASP, 6 runs (97 to 102 atoms): 276 to 1,656 s each on 16 vCPUs (AMD EPYC, Intel Xeon).", "r²SCAN response to a field in VASP, 4 runs (97 to 102 atoms): 1,218 to 3,539 s each on 16 vCPUs (AMD EPYC, Intel Xeon).", "r²SCAN response to a field in VASP (again, by damped steps, as the Born charges had missed their sum rule) (102 atoms): 2,314 s on 16 vCPUs (AMD EPYC).", "r²SCAN+rVV10 force constants in VASP, 4 runs (97 to 102 atoms): 697 to 1,202 s each on 16 vCPUs (AMD EPYC).", "r²SCAN+rVV10 elastic constants in VASP, 5 runs (97 to 102 atoms): 866 to 1,738 s each on 16 vCPUs (AMD EPYC, Intel Xeon).", "HSE06 levels in VASP, 4 runs (97 to 102 atoms): 119 to 188 s each on 16 vCPUs (AMD EPYC).", "r²SCAN optical spectrum in VASP, 4 runs (97 to 102 atoms): 369 to 1,292 s each on 16 vCPUs (AMD EPYC, Intel Xeon).", "r²SCAN+rVV10 elastic constants in VASP, with no result: 972 s on 16 vCPUs (AMD EPYC)."]}